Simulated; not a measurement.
{"formula": "Mg2Al3B10", "space_group": "P6/mmm", "property": "electric field gradients and quadrupole couplings", "method": {"name": "r²SCAN", "program": "dft", "known_error": "In our tests on 74 crystals, 83 quadrupole couplings of various elements lay typically 10% from the measured ones, and within 25% four times in five, though small ones can be far off."}, "notes": ["The gradients are for atoms at rest. Vzz is the tensor's principal value of largest size. A coupling is the size of eQVzz/h, for the isotope's tabulated quadrupole moment Q (Stone, IAEA, INDC(NDS)-0833, 2021). A site's number counts its element's sites in the structure's order."], "caution": "Some of these results are doubtful; see the notes after them.", "values": {"sites": {"Mg": {"Vzz_1e21_V_per_m2": -0.18, "asymmetry": 0.0, "isotope": "25Mg", "quadrupole_coupling_size_MHz": 0.879, "highest_NQR_line_MHz": 0.264}, "Al1": {"Vzz_1e21_V_per_m2": 0.23, "asymmetry": 0.0, "Vzz_axis": "along c", "isotope": "27Al", "quadrupole_coupling_size_MHz": 0.824, "highest_NQR_line_MHz": 0.247}, "Al2": {"Vzz_1e21_V_per_m2": 0.32, "asymmetry": 0.0, "Vzz_axis": "along c", "isotope": "27Al", "quadrupole_coupling_size_MHz": 1.15, "highest_NQR_line_MHz": 0.344}, "B1": {"Vzz_1e21_V_per_m2": 1.03, "asymmetry": 0.0, "isotope": "11B", "quadrupole_coupling_size_MHz": 1.02, "highest_NQR_line_MHz": 0.508}, "B2": {"Vzz_1e21_V_per_m2": 1.32, "asymmetry": 0.0, "isotope": "11B", "quadrupole_coupling_size_MHz": 1.29, "highest_NQR_line_MHz": 0.647}, "B3": {"Vzz_1e21_V_per_m2": 1.18, "asymmetry": 0.0, "isotope": "11B", "quadrupole_coupling_size_MHz": 1.16, "highest_NQR_line_MHz": 0.58}}}, "structure": {"cell": {"a": 3.022, "c": 16.676}, "sites": [["Mg", "2e", 0, 0, 0.2006], ["Al", "1a", 0, 0, 0], ["Al", "2e", 0, 0, 0.4001], ["B", "2d", "1/3", "2/3", 0.5], ["B", "4h", "1/3", "2/3", 0.0942], ["B", "4h", "1/3", "2/3", 0.3084]], "relaxed_in": "r²SCAN", "starting_structure": "a calculated one, made by putting other elements into a structure from the Materials Project or the Crystallography Open Database and relaxing it with the learned potential PET-OMat"}, "ground_state": {"method": "r²SCAN", "program": "dft", "energy_above_hull_meV_per_atom": 0, "magnetic_order": "none"}, "notes_on_the_results": {"notes": ["By Löwdin's projections, Al1's p orbital along the axis of Vzz holds 0.43 electrons, and the two across it 0.49 each on average; Al2's p orbital along the axis of Vzz holds 0.43 electrons, and the two across it 0.49 each on average. These counts move charge from anions to cations, so they compare only between sites with like neighbours, and to about 0.03 electron. In our tests an imbalance of under 0.2 electron followed the gradient poorly.", "At Mg, B1, B2 and B3, a coarser mesh of k-points may change the gradient by up to a quarter, or by 0.04 × 10²¹ V/m² where it is small."]}, "run_times": {"this_property": ["r²SCAN single point with electric field gradients (15 atoms, 1,764 k-points): 5 s on 16 vCPUs (AMD EPYC).", "r²SCAN single point with electric field gradients (15 atoms, 768 k-points): 7 s on 4 vCPUs (AMD EPYC).", "r²SCAN single point (15 atoms, 768 k-points): 11 s on 4 vCPUs (AMD EPYC).", "Together these used 2.5 vCPU-minutes."]}}